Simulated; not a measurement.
{"formula": "ZnSeO3", "space_group": "Pbca", "property": "relaxed structure and ground state", "method": {"name": "PBE", "program": "dft", "in_general": "The crystal is relaxed with density functional theory in a plane-wave PAW code, using PBE, a GGA functional, with spin. DFT starts from a learned potential's guess (PET-MAD or PET-OMat) where that lies near the starting structure, and from the starting structure too where the guess goes far. A few collinear magnetic orders are tried wherever a moment survives, and the relaxation keeps the starting symmetry unless such an order lowers it. All this is at 0 K, for perfectly ordered crystals, without zero-point energy, spin–orbit coupling, a Hubbard U or long-range dispersion forces."}, "values": {"volume_Å3_per_atom": 14.46, "density_g_per_cm3": 4.42, "formation_energy_eV_per_atom": -1.07, "band_gap_eV": 3.98, "least_direct_gap_eV": 3.98, "magnetic_order": "none"}, "structure": {"cell": {"a": 6.391, "b": 11.987, "c": 7.548}, "sites": [["Zn", "8c", 0.1319, 0.0952, 0.1088], ["Se", "8c", 0.111, 0.1424, 0.5354], ["O", "8c", 0.0127, 0.594, 0.1576], ["O", "8c", 0.1593, 0.5646, 0.5253], ["O", "8c", 0.2031, 0.2305, 0.9668]], "relaxed_in": "PBE", "starting_structure": "a measured one from the Crystallography Open Database", "before_relaxation": {"space_group": "Pbca", "cell": {"a": 6.225, "b": 11.976, "c": 7.188}, "sites": [["Zn", "8c", 0.1352, 0.0957, 0.1074], ["Se", "8c", 0.1118, 0.1425, 0.5445], ["O", "8c", 0.0154, 0.5932, 0.1518], ["O", "8c", 0.1602, 0.5655, 0.5311], ["O", "8c", 0.202, 0.234, 0.9657]]}}, "measured": ["Measured at an unlisted temperature: a = 6.225 Å, b = 11.976 Å and c = 7.188 Å (Bensch and Günter, Zeitschrift für Kristallographie 174, 291, 1986; COD 9017370). The relaxed volume is 7.9% larger. In the measured cell, the relaxed fractional coordinates put every atom within 0.07 Å of its measured place."], "notes_on_the_results": {"notes": ["Relaxed ZnSeO₃: space group Pbca, 40 atoms in the primitive cell, 14.46 Å³ per atom, 4.42 g/cm³", "Neighbours: Zn has 5 O at 1.99 to 2.30 Å. Se has 3 O (1 at 1.71, 1 at 1.74 and 1 at 1.76 Å) [SeO₃ trigonal pyramid]. O1 has 1 Se at 1.76 Å and 2 Zn at 1.99 and 2.30 Å. O2 has 1 Se at 1.74 Å and 2 Zn at 2.02 and 2.15 Å. O3 has 1 Se at 1.71 Å and 1 Zn at 2.00 Å (Se–O–Zn 119°). The shortest Zn–Zn distance is 3.28 Å.", "Formation energy: −1.070 eV per atom, from hcp Zn (space group P6_3/mmc), trigonal Se (space group P3_121) and O₂ molecules.", "Magnetism: no moments survive from a start with parallel spins.", "Band gap (PBE): 3.98 eV, direct, at a point near k = (0, 0, 0.26). The valence bands are as high at a point near k = (0.13, 0, 0.28), to within 0.01 eV. Here k is in the reciprocal axes of the conventional cell."]}, "run_times": {"this_calculation": ["The learned potential PET-MAD, first guess at the structure, which DFT may not use (40 atoms): 11 s on 4 vCPUs (Intel Xeon).", "PBE single point (40 atoms, 18 k-points, spin-polarised): 59 s on 4 vCPUs (Intel Xeon).", "PBE single point (40 atoms, 90 k-points): 12 s on 16 vCPUs (AMD EPYC).", "PBE relaxation (40 atoms, 18 k-points, 8 steps): 17 s on 16 vCPUs (AMD EPYC).", "PBE single point with band energies, 2 runs (40 atoms, 18 k-points): 19 s (bands at 59 k-points) and 21 s (bands at 35 k-points) on 16 vCPUs (AMD EPYC).", "Together these used 23 vCPU-minutes."]}}